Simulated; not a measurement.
{"material": "NbAl₃ on 6H-SiC(000-1)", "family": "contacts to silicon carbide", "design": {"semiconductor": "6H-SiC", "face": "(000-1)", "contact": "NbAl3"}, "name": "NbAl₃ on 6H-SiC(000-1)", "semiconductor": "6H-SiC", "semiconductor_face": "(000-1)", "contact": "NbAl3", "contact_structure": "D0₂₂", "contact_space_group": "I4/mmm", "spin": "none, so any magnetic order is left out", "terminating_element": null, "segregated_element": null, "method": "Periodic cells of alternating semiconductor and contact, each with two interfaces and its own orientation of the contact, which takes the strain. The learned potential PET-MAD chose each cell's endings and arrangement. Our DFT code then relaxed all but the semiconductor's middle in r²SCAN (PAW, 480 eV). A barrier joins r²SCAN's Fermi level to the bulk's HSE06 band edges through the electrostatic potential in that middle, with spin–orbit coupling in the valence edge. It is the named face's, and the interface energy is the mean of that face's and the opposite one's. The interface energy is against the bulk semiconductor and the strained contact, whose strain energy is the learned potential's, at the chemical potentials given, which are in the middle of any range that is left free, and against the pure element for any added atoms. That with no reservoir has each cell at the potentials that favour it least, of those that the two crystals allow. A relaxation has settled once its forces are under 0.12 eV/Å and the next step promises under 0.03 eV, or once they are under 0.35 eV/Å and two steps have gained under 0.03 eV.", "check_against_measurements": {"summary": "This method failed its comparison with measurements on such contacts. Against 8 published barriers of cleanly laid or reacted contacts on bare 6H-SiC, it was 0.39 eV off (root mean square), and 0.18 eV too high on average. Seven more, on oxygen-covered 3C-SiC, were 0.71 eV too low. Over all 15, the difference between two contacts was 0.51 eV off, which is worse than the 0.41 eV of predicting none, and had the right sign in only 12 of 23 pairs that differ by 0.2 eV or more. Most compounds, and interface energies, are unchecked. The calculated gaps are 0.11 to 0.14 eV under the measured ones in Hara's thesis (Kyoto University). So these values are this method's, and aren't known to be a real contact's.", "properties": {}}, "notes": ["with one cell, the barrier is that of the arrangement found, and another search could give a different one", "on this polar face the barrier is rough, as the potential's slope in the semiconductor's middle is followed in a straight line to the face", "every interface is clean and at 0 K; the search lets the outer 3 to 4 Å of each crystal mix, which for a reactive metal can take up most or all of the contact, as that may be only 11 Å thick", "the search is short and can miss the lowest arrangement, and the barriers have no image lowering or band bending", "the k-mesh is shifted to leave out the zone's centre, so states at a band's very edge aren't sampled; a negative barrier means that the Fermi level lies in the band, and its size is rough", "VASP supplied the band edges' small steps from the k-mesh to the true extrema, and the spin–orbit shift", "the search could add or remove outer atoms, so the element that meets the contact needn't be the one that usually ends this face"], "electron_barrier_eV": 1.96, "hole_barrier_eV": 0.95, "hse06_band_gap_eV": 2.91, "interface_energy_J_per_m2": 1.76, "interface_energy_with_no_reservoir_J_per_m2": 2.08, "values_are": "means over the cells", "cells_without_a_result": 0, "barrier_standard_error_eV": 0.27, "barrier_standard_error_is": "from the 0.27 eV by which such a contact's cells usually scatter", "chemical_potentials_against_the_elements_eV": {"Si": -0.36, "C": -0.36, "Nb": -0.96, "Al": -0.32}, "cells": [{"contact_face": "(001)", "contact_strains_percent": [2.1, -1.7], "area_angstrom2": 73.8, "formula": "C81Al53Nb15Si82", "electron_barrier_eV": 1.96, "hole_barrier_eV": 0.95, "interface_energy_J_per_m2": 1.76, "rough_electron_barrier_at_the_opposite_face_eV": 1.23, "k_mesh": [6, 2, 1], "largest_force_eV_per_angstrom": 0.061, "relaxation_settled": true, "thickest_mixed_layer_angstrom": 0.1, "contact_atoms": 68, "contact_atoms_over_3.6_angstrom_from_the_semiconductors": 46, "structure_from_the_learned_potential": {"lattice_angstrom": [[4.615, 2.664, 0.0], [-9.23, 10.658, 0.0], [5.726, -2.73, 37.913]], "species": ["Nb", "Nb", "Al", "Al", "Nb", "Al", "Al", "Al", "Nb", "Nb", "Si", "Al", "Al", "Al", "Al", "Al", "Al", "Al", "Al", "Al", "Si", "Si", "Si", "Si", "Si", "Si", "Si", "Si", "Si", "C", "C", "C", "C", "C", "C", "C", "C", "C", "Si", "Si", "Si", "Si", "Si", "Si", "Si", "Si", "Si", "C", "C", "C", "C", "C", "C", "C", "C", "C", "Si", "Si", "Si", "Si", "Si", "Si", "Si", "Si", "Si", "C", "C", "C", "C", "C", "C", "C", "C", "C", "Si", "Si", "Si", "Si", "Si", "Si", "Si", "Si", "Si", "C", "C", "C", "C", "C", "C", "C", "C", "C", "Si", "Si", "Si", "Si", "Si", "Si", "Si", "Si", "Si", "C", "C", "C", "C", "C", "C", "C", "C", "C", "Si", "Si", "Si", "Si", "Si", "Si", "Si", "Si", "Si", "C", "C", "C", "C", "C", "C", "C", "C", "C", "Si", "Si", "Si", "Si", "Si", "Si", "Si", "Si", "Si", "C", "C", "C", "C", "C", "C", "C", "C", "C", "Si", "Si", "Si", "Si", "Si", "Si", "Si", "Si", "Si", "C", "C", "C", "C", "C", "C", "C", "C", "C", "Si", "Si", "Si", "Si", "Si", "Si", "Si", "Si", "Si", "C", "C", "C", "C", "C", "C", "C", "C", "C", "Al", "Al", "Al", "Al", "Al", "Al", "Al", "Al", "Al", "Nb", "Nb", "Nb", "Al", "Al", "Al", "Al", "Al", "Nb", "Nb", "Al", "Al", "Al", "Al", "Al", "Al", "Al", "Al", "Al", "Al", "Al", "Al", "Al", "Al", "Al", "Nb", "Nb", "Nb", "Nb", "Nb", "Al", "Al", "Al", "Al", "Al", "Al", "Al", "Al", "Al", "Al"], "cartesian_positions_angstrom": [[-2.974, 9.48, -14.917], [-3.9, 5.741, -14.916], [1.161, 2.281, -14.91], [-1.592, 7.068, -14.894], [-0.202, 4.655, -14.911], [-2.513, 3.325, -14.888], [-5.283, 8.149, -14.885], [-4.333, 11.868, -14.89], [3.496, 3.574, -14.898], [-6.672, 10.582, -14.875], [-6.177, 12.415, -12.907], [-4.807, 9.991, -12.87], [0.191, 6.57, -12.868], [-3.374, 7.574, -12.861], [1.653, 4.143, -12.872], [-2.054, 5.129, -12.858], [-1.129, 9.0, -12.85], [-0.654, 2.786, -12.828], [-7.137, 8.686, -12.831], [-8.506, 11.078, -12.815], [-6.146, 12.433, -10.436], [-0.011, 1.782, -10.425], [-7.703, 9.747, -10.42], [-1.538, 9.758, -10.398], [-1.566, 4.453, -10.401], [1.537, 4.443, -10.395], [0.003, 7.082, -10.39], [-4.624, 9.779, -10.392], [-3.084, 7.117, -10.388], [-7.685, 11.551, -9.805], [3.081, 3.541, -9.79], [-0.008, 3.562, -9.774], [-4.626, 11.557, -9.773], [-4.609, 6.204, -9.76], [-3.084, 8.896, -9.756], [-6.151, 8.876, -9.761], [-1.548, 6.231, -9.749], [1.545, 6.205, -9.745], [-7.687, 11.55, -7.888], [3.084, 3.552, -7.879], [-0.002, 3.556, -7.873], [-4.615, 11.554, -7.875], [-6.154, 8.882, -7.868], [-4.613, 6.215, -7.864], [-3.077, 8.888, -7.862], [1.54, 6.215, -7.861], [-1.541, 6.221, -7.861], [1.542, 2.666, -7.265], [-6.153, 10.663, -7.259], [-9.224, 10.664, -7.258], [-4.615, 7.994, -7.25], [-1.534, 2.66, -7.251], [-3.08, 10.665, -7.248], [-0.002, 5.329, -7.247], [-1.54, 7.998, -7.244], [-3.076, 5.327, -7.242], [-6.153, 10.66, -5.355], [-4.614, 7.995, -5.35], [-3.077, 10.661, -5.35], [-3.075, 5.33, -5.347], [-1.537, 7.996, -5.348], [-1.536, 2.663, -5.352], [0.001, 5.329, -5.35], [0.003, 0.003, -5.355], [1.54, 2.665, -5.357], [1.539, 0.89, -4.724], [-6.153, 8.884, -4.722], [-4.615, 11.548, -4.723], [-4.614, 6.219, -4.719], [-3.076, 8.884, -4.72], [1.54, 6.216, -4.721], [-1.537, 6.218, -4.719], [3.078, 3.552, -4.724], [0.002, 3.552, -4.723], [1.538, 0.888, -2.831], [-6.153, 8.882, -2.831], [-4.615, 11.546, -2.831], [-4.615, 6.217, -2.831], [-3.077, 8.882, -2.831], [1.538, 6.217, -2.831], [-1.538, 6.217, -2.831], [3.077, 3.553, -2.831], [0.0, 3.553, -2.831], [0.0, 1.776, -2.204], [-7.692, 9.77, -2.204], [-6.153, 12.434, -2.204], [-1.538, 9.77, -2.204], [-4.615, 9.77, -2.204], [0.0, 7.105, -2.204], [-3.077, 7.105, -2.204], [1.538, 4.441, -2.204], [-1.538, 4.441, -2.204], [0.0, 1.776, -0.317], [-7.692, 9.77, -0.317], [-6.153, 12.434, -0.317], [-1.538, 9.77, -0.317], [-4.615, 9.77, -0.317], [0.0, 7.105, -0.317], [-3.077, 7.105, -0.317], [1.538, 4.441, -0.317], [-1.538, 4.441, -0.317], [-6.153, 10.658, 0.307], [-4.615, 7.993, 0.307], [-3.077, 10.658, 0.307], [-3.077, 5.329, 0.307], [-1.538, 7.993, 0.307], [-1.538, 2.664, 0.307], [0.0, 5.329, 0.307], [0.0, 0.0, 0.307], [1.538, 2.664, 0.307], [-6.153, 10.658, 2.2], [-4.615, 7.993, 2.2], [-3.077, 10.658, 2.2], [-3.077, 5.329, 2.2], [-1.538, 7.993, 2.2], [-1.538, 2.664, 2.2], [0.0, 5.329, 2.2], [0.0, 0.0, 2.2], [1.538, 2.664, 2.2], [0.0, 1.776, 2.831], [-7.692, 9.77, 2.831], [-6.153, 12.434, 2.831], [-1.538, 9.77, 2.831], [-4.615, 9.77, 2.831], [0.0, 7.105, 2.831], [-3.077, 7.105, 2.831], [1.538, 4.441, 2.831], [-1.538, 4.441, 2.831], [-0.003, 1.774, 4.726], [-7.691, 9.77, 4.72], [-6.154, 12.435, 4.724], [-1.536, 9.768, 4.719], [-4.613, 9.768, 4.719], [0.003, 7.101, 4.725], [-3.074, 7.102, 4.72], [1.535, 4.436, 4.73], [-1.539, 4.436, 4.726], [1.537, 0.889, 5.346], [-6.152, 8.881, 5.338], [-4.614, 11.545, 5.341], [-4.613, 6.216, 5.343], [-3.074, 8.878, 5.339], [1.54, 6.212, 5.358], [-1.536, 6.213, 5.346], [3.074, 3.552, 5.358], [-0.005, 3.546, 5.357], [-6.154, 8.884, 7.23], [-3.072, 8.875, 7.231], [-4.613, 11.54, 7.234], [-4.615, 6.218, 7.236], [1.534, 0.888, 7.24], [-1.536, 6.21, 7.241], [-0.008, 3.545, 7.258], [3.074, 3.55, 7.261], [-3.076, 3.545, 7.26], [-3.07, 10.648, 7.841], [-6.157, 10.66, 7.845], [-4.616, 8.0, 7.847], [-1.532, 7.986, 7.851], [-3.08, 5.331, 7.858], [-4.612, 13.311, 7.86], [-0.002, 5.319, 7.87], [1.532, 2.662, 7.873], [-1.543, 2.658, 7.905], [-3.059, 10.635, 9.742], [-6.16, 10.664, 9.749], [-4.619, 8.02, 9.751], [-1.525, 7.984, 9.755], [-3.086, 5.356, 9.762], [-9.211, 10.629, 9.765], [-0.004, 5.321, 9.779], [1.533, 2.66, 9.781], [-1.542, 2.656, 9.841], [-6.172, 8.897, 10.351], [-4.603, 11.5, 10.355], [-3.057, 8.861, 10.356], [-4.629, 6.255, 10.36], [-1.537, 6.209, 10.37], [1.536, 0.887, 10.372], [1.512, 6.239, 10.389], [3.098, 3.514, 10.393], [0.002, 3.551, 10.423], [-4.412, 11.089, 12.315], [-3.271, 3.98, 12.32], [-4.867, 6.634, 12.319], [3.245, 3.053, 12.318], [-6.38, 9.154, 12.338], [-2.892, 8.563, 12.343], [-1.436, 6.054, 12.377], [1.399, 1.022, 12.378], [0.007, 3.553, 12.426], [-4.635, 8.87, 14.385], [-8.349, 9.961, 14.407], [-0.906, 7.771, 14.415], [-2.323, 10.193, 14.415], [-3.226, 6.468, 14.424], [-0.576, 1.689, 14.452], [-6.038, 11.27, 14.427], [0.551, 5.393, 14.47], [-1.786, 4.143, 14.493], [1.764, 2.943, 14.497], [-3.672, 4.625, 16.585], [-0.012, 3.543, 16.62], [-6.48, 9.406, 16.556], [-2.781, 8.331, 16.556], [3.646, 2.459, 16.582], [-1.365, 5.954, 16.596], [2.297, 4.875, 16.607], [-4.169, 10.737, 16.555], [-5.093, 6.999, 16.555], [1.336, 1.128, 16.593], [-0.931, 7.812, 18.704], [-1.852, 4.082, 18.727], [-8.328, 9.928, 18.703], [-4.63, 8.868, 18.686], [1.824, 3.0, 18.727], [-2.322, 10.202, 18.7], [-3.24, 6.483, 18.718], [-0.484, 1.668, 18.735], [-6.017, 11.257, 18.715], [0.456, 5.42, 18.739], [-5.089, 7.01, 20.835], [-1.39, 5.953, 20.847], [1.372, 1.135, 20.844], [-4.174, 10.726, 20.833], [2.287, 4.877, 20.848], [-2.783, 8.34, 20.835], [-3.704, 4.621, 20.852], [3.676, 2.471, 20.845], [-6.476, 9.394, 20.836], [-0.017, 3.539, 20.848]]}, "structure_relaxed_in_r2scan": {"lattice_angstrom": [[4.615, 2.664, 0.0], [-9.23, 10.658, 0.0], [5.742, -2.698, 37.996]], "species": ["Nb", "Nb", "Al", "Al", "Nb", "Al", "Al", "Al", "Nb", "Nb", "Si", "Al", "Al", "Al", "Al", "Al", "Al", "Al", "Al", "Al", "Si", "Si", "Si", "Si", "Si", "Si", "Si", "Si", "Si", "C", "C", "C", "C", "C", "C", "C", "C", "C", "Si", "Si", "Si", "Si", "Si", "Si", "Si", "Si", "Si", "C", "C", "C", "C", "C", "C", "C", "C", "C", "Si", "Si", "Si", "Si", "Si", "Si", "Si", "Si", "Si", "C", "C", "C", "C", "C", "C", "C", "C", "C", "Si", "Si", "Si", "Si", "Si", "Si", "Si", "Si", "Si", "C", "C", "C", "C", "C", "C", "C", "C", "C", "Si", "Si", "Si", "Si", "Si", "Si", "Si", "Si", "Si", "C", "C", "C", "C", "C", "C", "C", "C", "C", "Si", "Si", "Si", "Si", "Si", "Si", "Si", "Si", "Si", "C", "C", "C", "C", "C", "C", "C", "C", "C", "Si", "Si", "Si", "Si", "Si", "Si", "Si", "Si", "Si", "C", "C", "C", "C", "C", "C", "C", "C", "C", "Si", "Si", "Si", "Si", "Si", "Si", "Si", "Si", "Si", "C", "C", "C", "C", "C", "C", "C", "C", "C", "Si", "Si", "Si", "Si", "Si", "Si", "Si", "Si", "Si", "C", "C", "C", "C", "C", "C", "C", "C", "C", "Al", "Al", "Al", "Al", "Al", "Al", "Al", "Al", "Al", "Nb", "Nb", "Nb", "Al", "Al", "Al", "Al", "Al", "Nb", "Nb", "Al", "Al", "Al", "Al", "Al", "Al", "Al", "Al", "Al", "Al", "Al", "Al", "Al", "Al", "Al", "Nb", "Nb", "Nb", "Nb", "Nb", "Al", "Al", "Al", "Al", "Al", "Al", "Al", "Al", "Al", "Al"], "cartesian_positions_angstrom": [[-2.998, 9.45, -14.956], [-3.928, 5.717, -14.945], [1.13, 2.228, -14.985], [-1.611, 7.035, -14.926], [-0.219, 4.619, -14.954], [-2.536, 3.301, -14.922], [-5.311, 8.127, -14.934], [-4.347, 11.853, -14.947], [3.46, 3.544, -14.955], [-6.681, 10.545, -14.966], [-6.195, 12.379, -12.921], [-4.8, 9.95, -12.887], [0.162, 6.626, -12.861], [-3.39, 7.466, -12.866], [1.591, 4.146, -12.882], [-1.993, 5.036, -12.842], [-1.235, 9.042, -12.85], [-0.653, 2.673, -12.872], [-7.178, 8.742, -12.86], [-8.515, 11.042, -12.875], [-6.146, 12.432, -10.438], [-0.026, 1.802, -10.433], [-7.695, 9.727, -10.44], [-1.518, 9.727, -10.393], [-1.585, 4.474, -10.39], [1.534, 4.433, -10.405], [0.004, 7.068, -10.381], [-4.621, 9.778, -10.402], [-3.088, 7.125, -10.379], [-7.693, 11.546, -9.832], [3.079, 3.54, -9.79], [-0.024, 3.573, -9.769], [-4.627, 11.554, -9.778], [-4.598, 6.19, -9.743], [-3.083, 8.897, -9.749], [-6.144, 8.857, -9.77], [-1.554, 6.24, -9.73], [1.542, 6.195, -9.738], [-7.694, 11.545, -7.903], [3.08, 3.55, -7.887], [-0.009, 3.56, -7.874], [-4.616, 11.55, -7.884], [-6.151, 8.872, -7.876], [-4.606, 6.207, -7.856], [-3.078, 8.889, -7.863], [1.54, 6.208, -7.858], [-1.544, 6.226, -7.85], [1.538, 2.662, -7.271], [-6.157, 10.659, -7.27], [-9.228, 10.66, -7.263], [-4.613, 7.991, -7.246], [-1.535, 2.656, -7.248], [-3.081, 10.664, -7.249], [-0.005, 5.33, -7.239], [-1.54, 8.002, -7.235], [-3.073, 5.32, -7.232], [-6.154, 10.66, -5.362], [-4.615, 7.994, -5.349], [-3.079, 10.661, -5.353], [-3.075, 5.328, -5.342], [-1.538, 7.998, -5.344], [-1.536, 2.661, -5.352], [-0.0, 5.329, -5.346], [0.002, 0.001, -5.36], [1.54, 2.664, -5.362], [1.538, 0.888, -4.728], [-6.155, 8.885, -4.725], [-4.617, 11.548, -4.726], [-4.614, 6.219, -4.717], [-3.078, 8.885, -4.72], [1.541, 6.214, -4.72], [-1.538, 6.219, -4.717], [3.078, 3.55, -4.726], [0.002, 3.55, -4.724], [1.538, 0.888, -2.831], [-6.153, 8.882, -2.831], [-4.615, 11.546, -2.831], [-4.615, 6.217, -2.831], [-3.077, 8.882, -2.831], [1.538, 6.217, -2.831], [-1.538, 6.217, -2.831], [3.077, 3.553, -2.831], [0.0, 3.553, -2.831], [0.0, 1.776, -2.204], [-7.692, 9.77, -2.204], [-6.153, 12.434, -2.204], [-1.538, 9.77, -2.204], [-4.615, 9.77, -2.204], [0.0, 7.105, -2.204], [-3.077, 7.105, -2.204], [1.538, 4.441, -2.204], [-1.538, 4.441, -2.204], [0.0, 1.776, -0.317], [-7.692, 9.77, -0.317], [-6.153, 12.434, -0.317], [-1.538, 9.77, -0.317], [-4.615, 9.77, -0.317], [0.0, 7.105, -0.317], [-3.077, 7.105, -0.317], [1.538, 4.441, -0.317], [-1.538, 4.441, -0.317], [-6.153, 10.658, 0.307], [-4.615, 7.993, 0.307], [-3.077, 10.658, 0.307], [-3.077, 5.329, 0.307], [-1.538, 7.993, 0.307], [-1.538, 2.664, 0.307], [0.0, 5.329, 0.307], [0.0, 0.0, 0.307], [1.538, 2.664, 0.307], [-6.153, 10.658, 2.2], [-4.615, 7.993, 2.2], [-3.077, 10.658, 2.2], [-3.077, 5.329, 2.2], [-1.538, 7.993, 2.2], [-1.538, 2.664, 2.2], [0.0, 5.329, 2.2], [0.0, 0.0, 2.2], [1.538, 2.664, 2.2], [0.0, 1.776, 2.831], [-7.692, 9.77, 2.831], [-6.153, 12.434, 2.831], [-1.538, 9.77, 2.831], [-4.615, 9.77, 2.831], [0.0, 7.105, 2.831], [-3.077, 7.105, 2.831], [1.538, 4.441, 2.831], [-1.538, 4.441, 2.831], [-0.002, 1.777, 4.723], [-7.691, 9.772, 4.72], [-6.153, 12.436, 4.723], [-1.536, 9.77, 4.719], [-4.613, 9.77, 4.719], [0.002, 7.104, 4.724], [-3.074, 7.104, 4.72], [1.539, 4.44, 4.727], [-1.539, 4.438, 4.724], [1.537, 0.891, 5.344], [-6.152, 8.883, 5.34], [-4.613, 11.546, 5.342], [-4.613, 6.218, 5.343], [-3.074, 8.88, 5.34], [1.54, 6.216, 5.355], [-1.537, 6.214, 5.345], [3.077, 3.553, 5.354], [-0.002, 3.551, 5.351], [-6.154, 8.888, 7.229], [-3.071, 8.879, 7.229], [-4.611, 11.544, 7.233], [-4.615, 6.222, 7.234], [1.538, 0.89, 7.236], [-1.535, 6.214, 7.237], [-0.004, 3.552, 7.248], [3.076, 3.552, 7.251], [-3.075, 3.551, 7.253], [-3.069, 10.651, 7.844], [-6.154, 10.665, 7.848], [-4.616, 8.004, 7.846], [-1.531, 7.988, 7.851], [-3.08, 5.337, 7.86], [-4.61, 13.316, 7.859], [0.0, 5.325, 7.864], [1.534, 2.666, 7.863], [-1.538, 2.661, 7.889], [-3.061, 10.643, 9.74], [-6.157, 10.668, 9.747], [-4.62, 8.015, 9.744], [-1.529, 7.986, 9.75], [-3.08, 5.357, 9.76], [-9.209, 10.639, 9.76], [-0.005, 5.322, 9.767], [1.532, 2.665, 9.766], [-1.533, 2.666, 9.809], [-6.169, 8.901, 10.353], [-4.602, 11.509, 10.359], [-3.059, 8.864, 10.354], [-4.626, 6.253, 10.363], [-1.532, 6.212, 10.378], [1.54, 0.899, 10.375], [1.516, 6.236, 10.363], [3.098, 3.529, 10.369], [0.007, 3.555, 10.411], [-4.369, 11.169, 12.3], [-3.152, 3.893, 12.287], [-4.925, 6.564, 12.3], [3.146, 3.139, 12.29], [-6.308, 9.175, 12.318], [-2.981, 8.568, 12.319], [-1.407, 6.102, 12.363], [1.378, 0.986, 12.359], [0.002, 3.561, 12.402], [-4.642, 8.872, 14.414], [-8.33, 9.953, 14.434], [-0.96, 7.799, 14.439], [-2.337, 10.207, 14.348], [-3.258, 6.463, 14.38], [-0.548, 1.676, 14.456], [-6.026, 11.281, 14.378], [0.504, 5.424, 14.466], [-1.807, 4.132, 14.489], [1.767, 2.963, 14.492], [-3.689, 4.625, 16.586], [-0.021, 3.545, 16.611], [-6.472, 9.407, 16.571], [-2.81, 8.343, 16.568], [3.64, 2.467, 16.588], [-1.397, 5.959, 16.593], [2.287, 4.878, 16.598], [-4.17, 10.755, 16.567], [-5.112, 6.994, 16.567], [1.345, 1.132, 16.595], [-0.947, 7.811, 18.706], [-1.867, 4.079, 18.725], [-8.336, 9.936, 18.714], [-4.639, 8.876, 18.704], [1.82, 3.01, 18.73], [-2.332, 10.208, 18.728], [-3.256, 6.481, 18.741], [-0.484, 1.673, 18.759], [-6.027, 11.265, 18.743], [0.437, 5.417, 18.754], [-5.099, 7.011, 20.862], [-1.402, 5.952, 20.867], [1.361, 1.148, 20.886], [-4.183, 10.732, 20.863], [2.281, 4.873, 20.887], [-2.79, 8.34, 20.858], [-3.717, 4.61, 20.877], [3.675, 2.475, 20.884], [-6.489, 9.409, 20.875], [-0.031, 3.548, 20.884]]}}], "notes_on_the_results": {"notes": ["the search could add or remove atoms at the chemical potentials given, as if from a reservoir, and the interface energy includes what that gained; had the two crystals been their only source, with pure elements left over, the same cells would give 2.08 J/m², or less if those elements reacted in turn"]}, "run_times": ["structure search with the learned potential PET-MAD, 2 runs (131 to 231 atoms): 557 to 805 s each on 16 vCPUs (AMD EPYC).", "r²SCAN relaxation in our DFT code (231 atoms): 402 s on 16 vCPUs (AMD EPYC).", "r²SCAN single point in our DFT code (231 atoms): 714 s on 16 vCPUs (AMD EPYC)."]}